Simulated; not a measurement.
{"formula": "BeSO4·4H2O", "space_group": "I-4c2", "property": "refractive index and optical absorption", "method": {"name": "r²SCAN+rVV10 by independent particles, moved to HSE06's gap, without excitons, local fields, phonons or spin–orbit coupling", "program": "dft", "known_error": "In our tests on three crystals of molecules or rare-gas atoms the refractive index was 6 to 9% too high, partly because their relaxed cells are denser than the measured ones."}, "notes": ["The onsets rest on HSE06's gap, which is too narrow in such crystals, and leave out excitons, which lower a real edge and so take back much of that error, or reverse it. In our two tests, that gap lay 0.3 and 0.4 eV above the measured edge of absorption.", "The remaining notes are on the crystal's structure and ground state.", "In a crystal of molecules, the gap in r²SCAN+rVV10 was typically 35 to 45% narrower than by G₀W₀ in our tests."], "structure": {"cell": {"a": 8.021, "c": 10.41}, "sites": [["Be", "4b", 0, 0, 0], ["H", "16i", 0.0426, 0.2314, 0.1182], ["H", "16i", 0.1269, 0.218, 0.3856], ["S", "4c", 0, 0.5, 0.25], ["O", "16i", 0.0847, 0.373, 0.6698], ["O", "16i", 0.1047, 0.1374, 0.0787]], "relaxed_in": "r²SCAN+rVV10", "starting_structure": "a measured one from the Crystallography Open Database"}, "values": {"refractive_index_at_long_wavelengths": 1.47, "electronic_permittivity": 2.15, "refractive_index_at_589_nm": 1.47, "refractive_index_at_589_nm_by_polarisation": {"across c": 1.49, "along c": 1.45}, "birefringence_at_long_wavelengths": 0.041, "birefringence_at_589_nm": 0.042, "abbe_number": 91, "onset_of_direct_absorption_at_1_per_μm_eV": 8.9, "onset_above_band_gap_eV": 1.48, "onset_of_direct_absorption_at_10_per_μm_eV": 9.56, "direct_absorption_at_589_nm_per_μm": 0, "efficiency_of_an_ideal_solar_cell_0.5_μm_thick_by_direct_absorption_percent": 0.0}, "measured": ["Measured: refractive index 1.472 (tetragonal, single value listed).", "Measured: refractive index 1.4769 (single crystal, at 486 nm, in the basal plane).", "Measured: refractive index 1.44 (tetragonal, at 589 nm, along c, 298 K).", "Measured: refractive index 1.472 (tetragonal, at 589 nm, in the basal plane, 298 K).", "Measured: refractive index 1.4431 (at 415.4 nm, along c, 298 K).", "Measured: refractive index 1.4847 (at 415.4 nm, in the basal plane, 298 K)."], "ground_state": {"method": "r²SCAN+rVV10", "program": "dft", "energy_above_hull_meV_per_atom": 0, "magnetic_order": "none"}, "notes_on_the_results": {"notes": ["Every transition is moved up by 1.35 eV, which makes the least direct gap 7.54 eV, as in HSE06. The band gap in HSE06 is 7.41 eV, and without phonons nothing is absorbed between the two.", "The transition across r²SCAN+rVV10's least direct gap, at Γ, is weak: its Kane energy 2|p|²/m is 0.06 eV, as a mean over polarisations (0.08 across c and 0.00 along c). That is summed over the 2 transitions within about 0.03 eV of the lowest. The first transition at that point whose mean Kane energy is 1 eV or more lies 1.57 eV higher.", "Direct absorption that is under 1 per μm, but can still matter in a thick piece, begins at the least direct gap of 7.54 eV.", "Some polarisation reaches 1 per μm at 8.86 eV, and at 8.95 eV all of them do, a spread of 0.09 eV. By axis, it is first reached at 8.86 eV across c and 8.95 eV along c.", "Up to 15 eV, the mean ε₂, smoothed by 0.1 eV, has peaks of 2.7 at 11.5 eV and 2.3 at 13.8 eV."]}, "run_times": {"this_property": ["HSE06 single point with band energies (36 atoms, 16 k-points, bands at 2 k-points): 18 s on 16 vCPUs (AMD EPYC).", "r²SCAN+rVV10 single point with independent-particle optics (36 atoms, 75 k-points, 153 bands, k·p interpolation between the k-points): 28 s on 16 vCPUs (AMD EPYC).", "r²SCAN+rVV10 single point with independent-particle optics (36 atoms, 75 k-points, 1 k-point for the optics, 62 empty bands): 13 s on 16 vCPUs (AMD EPYC).", "Together these used 16 vCPU-minutes."]}}